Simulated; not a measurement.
{"material": "Ni(111) on MoO₃(100) (molybdite structure)", "family": "metal films on oxides and halides", "design": {"metal": "Ni(111)", "substrate": "MoO3(100)"}, "interface": "Ni(111) on MoO₃(100) (molybdite structure)", "metal_structure": "fcc", "model": "A clean film on a clean face, at 0 K. It is strained to a common cell with at least six of its atoms to a layer, and never to a smaller one or a multiple of that, even where the two lattices match, so it usually meets the face at many different sites. The work of adhesion is the work to part them, or twice the metal's surface energy if that is less. The contact angle follows from it by the Young–Dupré equation.", "method": "r²SCAN+rVV10 with PAW at 450 eV, in the DFT code. The learned potential PET-MAD searched for the face's reconstruction and the film's placing, and DFT relaxed the lowest that it found, with the ceramic's lower half held and the film's outer layers rigid. There is no dipole correction. Each material's crystal and surface energy, and an insulator's band edges, were calculated once beforehand, and aren't among this design's timed runs.", "check_against_measurements": {"summary": "The work of adhesion was compared with published wetting, mostly read at second hand (Harding 1970, Ogino 1973, Li 1992, Gladkikh 2015, and others). Nearly all is of liquid drops, whose works were divided by 0.78, the median ratio of the liquids' measured tensions to the calculated surface energies. On 46 pairs, changes were 0.73 J/m² off, against 0.84 for predicting none, but changes of substrate alone were no better than predicting none, and Fe, Co and Ni on silica came out about 1 J/m² too low. So the least change is supported only for a change of metal. A single contact angle, fitted to all pairs, does better, at 0.60. Pairs that reacted in the laboratory were left out, though some are allowed here, such as Ti on MgO. The angle was not scored, and the height and the barrier are unchecked. Three pairs that were found later, on Y₂O₃ and BaTiO₃, were missed by 0.4 to 0.6 J/m², and leave those figures nearly as they are. Only 16 of the listed crystals were compared, so the rest are unchecked, as are films of Sb, Bi and compounds.", "properties": {"work of adhesion": {"bar": "missed, with an error in a change of 0.73 J/m² where at most 0.45 was allowed, and 73% of signs right where 80% were needed", "least_change_taken_as_resolved": "0.8 J/m²"}}, "failed": {"a work of adhesion's change between two substrates": "an error in a change of 0.68 J/m², against a bar of 0.45 and 0.60 for predicting no change"}}, "known_limit": "The work to part is the strained film's, while the metal's surface energy is the unstrained one. The contact angle, the cap on the work of adhesion and any interface energy therefore mix the two, and may be biased where the strain changes the film's area by over 5%, as it does in this cell. The size of that bias wasn't calculated.", "warnings": ["A barrier below about 1 eV may be no barrier at all, since r²SCAN's Fermi level stops near its own conduction edge, which lies up to 0.8 eV below HSE06's.", "The pair was screened for reactions by a potential with no spin, which can miss this metal's.", "There is no Hubbard U, and no spin unless the metal is a magnet, so electrons that pass to the oxide's cations are poorly described."], "work_of_adhesion_J_per_m2": 0.99, "work_to_part_J_per_m2": 0.99, "work_to_part_before_sides_relax_J_per_m2": 1.64, "work_to_part_by_PET_MAD_J_per_m2": 0.82, "given_back_as_sides_relax_J_per_m2": {"film": 0.1, "ceramic": 0.55}, "contact_angle_degrees": 127, "metal_surface_energy_J_per_m2": 2.47, "ceramic_surface_energy_mean_of_both_faces_J_per_m2": 0.21, "first_layer_above_highest_ceramic_atom_angstrom": 1.7, "first_layer_to_nearest_ceramic_atom": {"Ni–O": {"least_angstrom": 1.85, "mean_angstrom": 2.36, "film_atoms": 15, "film_atoms_near_the_least": 7, "near_means_within_angstrom": 0.35}, "Ni–Mo": {"least_angstrom": 3.54, "mean_angstrom": 3.87, "film_atoms": 15, "film_atoms_near_the_least": 7, "near_means_within_angstrom": 0.35}}, "in_the_top_angstrom_of_a_cell_of_the_bare_face": "1 O", "area_angstrom2": 71.8, "film_principal_strains": [-0.0228, -0.0587], "angle_as_laid_between_film_shortest_in_plane_bond_and_face_shortest_repeat_degrees": 19.5, "k_mesh": [3, 3, 1], "electron_barrier_with_HSE06_edges_eV": 0.38, "ceramic_HSE06_gap_on_its_mesh_eV": 3.27, "barrier_range_over_the_middle_atoms_eV": 0.48, "barrier_definition": "The bulk's HSE06 conduction edge, lined up on the electrostatic potential at the slab's middle atoms, less the slab's r²SCAN+rVV10 Fermi level. The range is the span of those atoms' line-ups. That span is between single sites of a thin, relaxed slab, and isn't the mean's error. In 173 test designs the innermost atoms alone moved the mean by at most about 0.25 eV.", "bulk_HSE06_and_r2SCAN_edges_seconds_on_16_CPUs": 131, "crystals": ["MoO₃ is indexed in Pnma, with a = 13.792 Å, b = 3.677 Å, c = 3.905 Å, as DFT relaxed it."], "structure_relaxed_by_PET_MAD": {"cell_angstrom": [[-7.353, 3.905, 0.0], [-3.677, -7.81, 0.0], [0.0, 0.0, 32.197]], "elements": ["O", "O", "O", "O", "O", "Mo", "Mo", "Mo", "Mo", "Mo", "O", "O", "O", "O", "O", "O", "O", "O", "O", "O", "O", "O", "O", "O", "O", "O", "O", "O", "O", "O", "Mo", "Mo", "Mo", "Mo", "Mo", "O", "O", "O", "O", "O", "O", "O", "O", "O", "O", "Mo", "Mo", "Mo", "Mo", "Mo", "O", "O", "O", "O", "O", "O", "O", "O", "O", "O", "O", "O", "O", "O", "O", "O", "O", "O", "O", "O", "Mo", "Mo", "Mo", "Mo", "Mo", "O", "O", "O", "O", "O", "Ni", "Ni", "Ni", "Ni", "Ni", "Ni", "Ni", "Ni", "Ni", "Ni", "Ni", "Ni", "Ni", "Ni", "Ni", "Ni", "Ni", "Ni", "Ni", "Ni", "Ni", "Ni", "Ni", "Ni", "Ni", "Ni", "Ni", "Ni", "Ni", "Ni", "Ni", "Ni", "Ni", "Ni", "Ni", "Ni", "Ni", "Ni", "Ni", "Ni", "Ni", "Ni", "Ni", "Ni", "Ni", "Ni", "Ni", "Ni", "Ni", "Ni", "Ni", "Ni", "Ni", "Ni", "Ni", "Ni", "Ni", "Ni", "Ni", "Ni"], "positions_angstrom": [[-4.598, -1.819, 5.5], [-4.598, 2.086, 5.5], [-0.921, -1.819, 5.5], [-4.598, -5.724, 5.5], [-8.274, -1.819, 5.5], [-4.598, -1.655, 7.159], [-4.598, 2.25, 7.159], [-0.921, -1.655, 7.159], [-4.598, -5.56, 7.159], [-8.274, -1.655, 7.159], [-4.598, -3.825, 7.38], [-4.598, 0.08, 7.38], [-8.274, 0.08, 7.38], [-0.921, 0.08, 7.38], [-8.274, -3.825, 7.38], [-6.436, -1.954, 7.696], [-6.436, 1.951, 7.696], [-2.76, -1.954, 7.696], [-6.436, -5.859, 7.696], [-2.76, -5.859, 7.696], [-4.597, -1.952, 9.528], [-4.597, 1.953, 9.528], [-0.921, -1.952, 9.528], [-4.597, -5.857, 9.528], [-8.274, -1.952, 9.528], [-6.436, -0.08, 9.838], [-10.112, -3.985, 9.838], [-2.759, -0.08, 9.838], [-6.436, -3.985, 9.838], [-2.759, -3.985, 9.838], [-6.435, -2.256, 10.062], [-6.435, 1.65, 10.062], [-2.759, -2.256, 10.062], [-6.435, -6.161, 10.062], [-10.112, -2.256, 10.062], [-6.434, -2.087, 11.723], [-6.434, 1.818, 11.723], [-2.758, -2.087, 11.723], [-6.434, -5.992, 11.723], [-10.111, -2.087, 11.723], [-4.621, -0.138, 12.559], [-8.288, -4.049, 12.535], [-0.915, -0.15, 12.544], [-4.586, -4.032, 12.543], [-8.244, -0.141, 12.565], [-4.601, -0.298, 14.21], [-8.282, -4.212, 14.186], [-0.912, -0.311, 14.196], [-4.598, -4.207, 14.194], [-8.256, -0.303, 14.216], [-4.601, -2.043, 14.444], [-4.595, 1.853, 14.438], [-8.261, 1.85, 14.444], [-4.591, -5.952, 14.423], [-8.267, -2.048, 14.45], [-6.445, -3.923, 14.79], [-6.428, -0.015, 14.874], [-2.746, -3.922, 14.821], [-2.754, -0.039, 14.815], [-10.109, -3.942, 14.814], [-4.591, -0.048, 16.655], [-8.292, -3.966, 16.596], [-0.889, -0.07, 16.592], [-4.607, -3.932, 16.543], [-8.264, -0.037, 16.654], [-6.448, -1.913, 16.972], [-6.424, 1.977, 17.098], [-2.754, -1.903, 16.974], [-6.421, -5.811, 16.837], [-2.764, -5.816, 16.863], [-6.438, -3.658, 17.017], [-6.425, 0.235, 17.115], [-2.769, -3.642, 17.02], [-2.736, 0.272, 17.026], [-10.105, -3.628, 17.071], [-6.482, -3.934, 18.747], [-6.394, -0.029, 18.907], [-2.879, -3.95, 18.737], [-2.613, 0.137, 18.765], [-10.087, -3.706, 18.872], [-9.218, -4.42, 20.469], [-11.416, -5.204, 20.724], [-11.897, -7.521, 20.726], [-8.683, -2.052, 20.697], [-13.137, -3.626, 20.52], [-13.61, -5.964, 20.697], [-14.091, -8.301, 20.503], [-10.905, -2.854, 20.498], [-14.841, -2.054, 20.694], [-15.322, -4.408, 20.72], [-15.801, -6.726, 20.7], [-12.619, -1.28, 20.671], [-9.692, -6.753, 20.485], [-17.523, -5.169, 20.465], [-14.331, 0.281, 20.492], [-8.374, -3.384, 22.618], [-10.572, -4.127, 22.666], [-11.072, -6.483, 22.696], [-11.564, -8.84, 22.688], [-12.297, -2.598, 22.592], [-12.793, -4.913, 22.672], [-13.286, -7.277, 22.674], [-10.106, -1.798, 22.608], [-14.011, -1.012, 22.677], [-14.506, -3.35, 22.694], [-15.003, -5.704, 22.708], [-11.808, -0.241, 22.672], [-16.243, -1.8, 22.578], [-16.724, -4.141, 22.642], [-17.221, -6.477, 22.59], [-7.531, -2.32, 24.695], [-9.737, -3.101, 24.695], [-10.227, -5.444, 24.695], [-10.717, -7.788, 24.695], [-11.452, -1.539, 24.695], [-11.943, -3.882, 24.695], [-12.433, -6.226, 24.695], [-12.923, -8.569, 24.695], [-13.168, 0.023, 24.695], [-13.658, -2.32, 24.695], [-14.149, -4.664, 24.695], [-14.639, -7.007, 24.695], [-15.374, -0.758, 24.695], [-15.864, -3.101, 24.695], [-16.355, -5.444, 24.695], [-9.328, -4.403, 26.697], [-11.534, -5.184, 26.697], [-12.024, -7.527, 26.697], [-8.838, -2.06, 26.697], [-13.25, -3.622, 26.697], [-13.74, -5.965, 26.697], [-14.23, -8.308, 26.697], [-11.044, -2.841, 26.697], [-14.966, -2.06, 26.697], [-15.456, -4.403, 26.697], [-15.946, -6.746, 26.697], [-12.76, -1.279, 26.697], [-9.818, -6.746, 26.697], [-17.662, -5.184, 26.697], [-14.475, 0.283, 26.697]]}, "structure_relaxed_by_DFT": {"cell_angstrom": [[-7.353, 3.905, 0.0], [-3.677, -7.81, 0.0], [0.0, 0.0, 32.197]], "elements": ["O", "O", "O", "O", "O", "Mo", "Mo", "Mo", "Mo", "Mo", "O", "O", "O", "O", "O", "O", "O", "O", "O", "O", "O", "O", "O", "O", "O", "O", "O", "O", "O", "O", "Mo", "Mo", "Mo", "Mo", "Mo", "O", "O", "O", "O", "O", "O", "O", "O", "O", "O", "Mo", "Mo", "Mo", "Mo", "Mo", "O", "O", "O", "O", "O", "O", "O", "O", "O", "O", "O", "O", "O", "O", "O", "O", "O", "O", "O", "O", "Mo", "Mo", "Mo", "Mo", "Mo", "O", "O", "O", "O", "O", "Ni", "Ni", "Ni", "Ni", "Ni", "Ni", "Ni", "Ni", "Ni", "Ni", "Ni", "Ni", "Ni", "Ni", "Ni", "Ni", "Ni", "Ni", "Ni", "Ni", "Ni", "Ni", "Ni", "Ni", "Ni", "Ni", "Ni", "Ni", "Ni", "Ni", "Ni", "Ni", "Ni", "Ni", "Ni", "Ni", "Ni", "Ni", "Ni", "Ni", "Ni", "Ni", "Ni", "Ni", "Ni", "Ni", "Ni", "Ni", "Ni", "Ni", "Ni", "Ni", "Ni", "Ni", "Ni", "Ni", "Ni", "Ni", "Ni", "Ni"], "positions_angstrom": [[-4.598, -1.819, 5.5], [-4.598, 2.086, 5.5], [-0.921, -1.819, 5.5], [-4.598, -5.724, 5.5], [-8.274, -1.819, 5.5], [-4.598, -1.655, 7.159], [-4.598, 2.25, 7.159], [-0.921, -1.655, 7.159], [-4.598, -5.56, 7.159], [-8.274, -1.655, 7.159], [-4.598, -3.825, 7.38], [-4.598, 0.08, 7.38], [-8.274, 0.08, 7.38], [-0.921, 0.08, 7.38], [-8.274, -3.825, 7.38], [-6.436, -1.954, 7.696], [-6.436, 1.951, 7.696], [-2.76, -1.954, 7.696], [-6.436, -5.859, 7.696], [-2.76, -5.859, 7.696], [-4.597, -1.952, 9.528], [-4.597, 1.953, 9.528], [-0.921, -1.952, 9.528], [-4.597, -5.857, 9.528], [-8.274, -1.952, 9.528], [-6.436, -0.08, 9.838], [-10.112, -3.985, 9.838], [-2.759, -0.08, 9.838], [-6.436, -3.985, 9.838], [-2.759, -3.985, 9.838], [-6.435, -2.256, 10.062], [-6.435, 1.65, 10.062], [-2.759, -2.256, 10.062], [-6.435, -6.161, 10.062], [-10.112, -2.256, 10.062], [-6.434, -2.087, 11.723], [-6.434, 1.818, 11.723], [-2.758, -2.087, 11.723], [-6.434, -5.992, 11.723], [-10.111, -2.087, 11.723], [-4.622, -0.13, 12.506], [-8.288, -4.036, 12.482], [-0.924, -0.135, 12.491], [-4.597, -4.024, 12.494], [-8.253, -0.133, 12.51], [-4.612, -0.272, 14.165], [-8.294, -4.183, 14.142], [-0.923, -0.284, 14.151], [-4.611, -4.183, 14.153], [-8.268, -0.276, 14.17], [-4.614, -2.03, 14.376], [-4.606, 1.868, 14.368], [-8.28, 1.862, 14.369], [-4.609, -5.941, 14.358], [-8.276, -2.036, 14.379], [-6.455, -3.939, 14.746], [-6.44, -0.026, 14.814], [-2.762, -3.947, 14.768], [-2.768, -0.049, 14.764], [-10.121, -3.956, 14.752], [-4.608, 0.007, 16.57], [-8.309, -3.915, 16.51], [-0.902, -0.028, 16.495], [-4.623, -3.884, 16.476], [-8.276, 0.012, 16.552], [-6.461, -1.927, 16.963], [-6.442, 1.976, 17.086], [-2.77, -1.924, 16.93], [-6.431, -5.826, 16.843], [-2.781, -5.847, 16.875], [-6.459, -3.712, 16.983], [-6.443, 0.183, 17.065], [-2.782, -3.699, 16.972], [-2.749, 0.213, 16.98], [-10.122, -3.706, 17.044], [-6.527, -3.928, 18.721], [-6.44, -0.02, 18.875], [-2.88, -3.937, 18.702], [-2.602, 0.102, 18.716], [-10.118, -3.706, 18.856], [-9.241, -4.421, 20.459], [-11.443, -5.194, 20.69], [-11.917, -7.519, 20.687], [-8.713, -2.05, 20.687], [-13.161, -3.62, 20.493], [-13.636, -5.962, 20.646], [-14.115, -8.294, 20.48], [-10.925, -2.842, 20.472], [-14.869, -2.048, 20.674], [-15.343, -4.406, 20.69], [-15.833, -6.726, 20.679], [-12.646, -1.282, 20.637], [-9.714, -6.748, 20.472], [-17.548, -5.167, 20.42], [-14.357, 0.289, 20.484], [-8.367, -3.367, 22.608], [-10.571, -4.128, 22.653], [-11.06, -6.475, 22.667], [-11.552, -8.831, 22.665], [-12.285, -2.577, 22.563], [-12.779, -4.906, 22.637], [-13.272, -7.268, 22.647], [-10.09, -1.792, 22.6], [-14.005, -1.008, 22.662], [-14.497, -3.347, 22.667], [-14.99, -5.696, 22.68], [-11.799, -0.233, 22.65], [-16.226, -1.788, 22.563], [-16.712, -4.133, 22.63], [-17.205, -6.466, 22.577], [-7.507, -2.316, 24.687], [-9.713, -3.097, 24.687], [-10.203, -5.44, 24.687], [-10.693, -7.784, 24.687], [-11.428, -1.535, 24.687], [-11.918, -3.878, 24.687], [-12.409, -6.222, 24.687], [-12.899, -8.565, 24.687], [-13.144, 0.027, 24.687], [-13.634, -2.316, 24.687], [-14.124, -4.66, 24.687], [-14.615, -7.003, 24.687], [-15.35, -0.754, 24.687], [-15.84, -3.097, 24.687], [-16.33, -5.44, 24.687], [-9.304, -4.399, 26.688], [-11.51, -5.18, 26.688], [-12.0, -7.523, 26.688], [-8.814, -2.056, 26.688], [-13.226, -3.618, 26.688], [-13.716, -5.961, 26.688], [-14.206, -8.304, 26.688], [-11.02, -2.837, 26.688], [-14.942, -2.056, 26.688], [-15.432, -4.399, 26.688], [-15.922, -6.742, 26.688], [-12.736, -1.275, 26.688], [-9.794, -6.742, 26.688], [-17.638, -5.18, 26.688], [-14.451, 0.287, 26.688]]}, "notes_on_the_results": {"warnings": ["The ceramic's top, from which the height is taken, is at its highest O, and 0.25 Å above the bare face's. Of the atoms in its outer 1 Å, 2 of 5 O have risen by 0.24 to 0.25 Å. The rest have kept their heights within 0.1 Å.", "The ceramic itself would cleave for less than the work of adhesion, at 0.42 J/m²."]}, "run_times": ["search of a film's placings with PET-MAD (140 atoms): 240 s on 16 vCPUs (AMD EPYC).", "r²SCAN+rVV10 relaxation of a slab (140 atoms): 902 s on 60 vCPUs (Intel Xeon).", "r²SCAN+rVV10 relaxation of a slab, 4 runs (60 to 80 atoms): 32 to 452 s each on 16 vCPUs (AMD EPYC, Intel Xeon).", "r²SCAN+rVV10 levels of a slab (140 atoms): 269 s on 60 vCPUs (Intel Xeon)."]}